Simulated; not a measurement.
{"formula": "K2Li2ThS4", "space_group": "C2/m", "property": "Bader charges", "method": {"name": "r²SCAN, with Bader's analysis of the density", "program": "our DFT code", "known_error": "In our tests on over 100 crystals, our DFT code's and VASP's mean charges of an element differed by 0.01 e in the median, and by about 0.3 e at most, in perchlorates, where our DFT code's match a calculation with all the electrons."}, "notes": ["Sites are numbered by element in the order of the structure's list, and are given only where an element's atoms differ by 0.05 e or more.", "A Bader charge is not an oxidation state: in a salt it's usually smaller, and in an alloy it also counts how the atoms share the space.", "Our own script averages the atoms' charges, and gives any maximum of the density on a bond between two like atoms of a non-metal or metalloid to those atoms.", "The values leave out spin–orbit coupling.", "The remaining notes are on the crystal's structure and ground state.", "The gap in r²SCAN is typically 20 to 30% too narrow, by our tests."], "values": {"mean_charges_e": {"K": 0.83, "Li": 0.87, "Th": 2.35, "S": -1.44}, "charges_of_unlike_sites_e": {"S1": -1.51, "S2": -1.37}, "mean_basin_volumes_Å3": {"K": 22.4, "Li": 3.5, "Th": 20.8, "S": 36.6}}, "structure": {"cell": {"a": 14.983, "b": 4.152, "c": 7.537, "beta": 110.73}, "sites": [["K", "4i", 0.1395, 0, 0.5646], ["Li", "4i", 0.3158, 0, 0.0108], ["Th", "2a", 0, 0, 0], ["S", "4i", 0.1981, 0, 0.1693], ["S", "4i", 0.4814, 0, 0.2351]], "relaxed_in": "r²SCAN", "starting_structure": "a calculated one from the Alexandria database"}, "ground_state": {"method": "r²SCAN", "program": "our DFT code", "energy_above_hull_meV_per_atom": 20, "magnetic_order": "none"}, "run_times": {"this_property": ["Our DFT code, r²SCAN single point with Bader charges (9 atoms, 200 k-points): 21 s on 4 vCPUs (Intel Xeon)."]}}